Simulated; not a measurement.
{"molecule": "TaCl3(NEtMe)", "what": "The cross section and rate for the ionisation of trichloro(ethylmethylamido)tantalum by electrons, with its polarisability, in the gas", "formula": "C3H8Cl3NTa", "ligands": {"NEtMe": "ethylmethylamido"}, "about": "Each species is calculated as one molecule in vacuum, in its lowest form found. Molecules are chosen to fill series, and some have never been made.", "series": ["The ions of MCl3(NEtMe), in the gas", "The ions of TaCl3X, in the gas", "The ions of TaClₙ(NEtMe), in the gas"], "method": {"structure": "The lowest form found of the neutral, a doublet, from starts that the learned potential OrbMol-v2 proposed. It was relaxed in ωB97X-D3(BJ), in PySCF.", "cross_section": "The binary-encounter-Bethe (BEB) model of Kim and Rudd (Phys. Rev. A 50, 3954), a formula with no fitted constant, on the binding and kinetic energies of Hartree–Fock orbitals from PySCF 2.15.1. Those are in def2-TZVP. The level with the largest share (95%) of the orbital that ωB97X-D3(BJ)'s ion lacks is moved to ωB97M-V's vertical ionisation energy, as is any that lies above that, and the others keep Hartree–Fock's energies, which are often too deep. The rates depend strongly on those levels, so they're rougher than the peak. It's the total over all the ions that a collision gives, but leaves out excitation followed by autoionisation. Orbitals of like energies are listed together. Atoms beyond Ne have that basis uncontracted, and SBKJC core potentials, after Huo and Kim (Chem. Phys. Lett. 319, 576). Ionisation from those cores is left out.", "on_G₀W₀'s_levels": "The same sum, on ωB97X-D3(BJ)'s orbitals in that basis, with their binding energies from PySCF's G₀W₀ (density-fitted, by analytic continuation), and with no level moved. Each estimates a band of the photoelectron spectrum, without spin–orbit coupling, though beyond about 20 eV a real band often breaks up into satellites. Levels that DFT puts deeper than 40 eV only keep DFT's energies, and are marked so. A level's make-up is Löwdin's, in the free atoms' orbitals. Each spin has levels of its own, which only roughly stand for the ion's multiplets.", "dipole_and_polarisability": "ωB97M-V without its VV10 term, in PySCF, with all electrons in x2c-TZVPPall and diffuse functions. The polarisability is the electronic part alone, from the dipole in small static fields."}, "checks_against_measurements": ["On 1 measured peak cross section of a transition metal's compound, BEB on Hartree–Fock's levels is off by 0.30 Å² (2.0%), but that is too few to judge. BEB on G₀W₀'s levels is off by 9.7%.", "The rates, and the cross sections away from the peak, aren't checked.", "On 23 measured first photoelectron bands of transition metals' compounds (mostly closed shells), G₀W₀ is off by a mean of 0.25 eV (2.6%) and at most 0.7 eV, which passes the limit of 5% that was set beforehand. Their deeper levels aren't checked.", "On 16 measured polarisabilities (of hydrides, halides, three metallocenes and OsO4), ωB97M-V is off by a mean of 0.31 Å³ (3.6%), which passes the limit of 6% that was set beforehand, as do its trends. It had no case like this one, so this counts as unchecked."], "vertical_ionisation_energy_eV": {"ωB97M-V": 6.97, "PBE0-D3(BJ)": 6.85, "r²SCAN-D4": 6.73, "B2GP-PLYP-D3(BJ)": 6.69}, "Hartree–Fock_orbitals_[binding_eV,kinetic_eV,electrons]": [[8.9, 41.7, 1, "moved to the ionisation energy"], [10.4, 38.1, 1], [10.7, 38.9, 1], [12.2, 23.9, 2], [12.5, 23.8, 2], [12.9, 23.7, 5], [13.6, 22.5, 2], [13.7, 36.3, 2], [13.8, 26.8, 3], [14.2, 28.6, 4], [14.5, 34.0, 2], [14.7, 24.2, 2], [15.2, 30.0, 2], [16.5, 26.3, 2], [17.6, 32.1, 2], [18.0, 32.0, 2], [18.2, 25.4, 2], [22.7, 37.7, 2], [25.1, 38.7, 2], [28.3, 36.8, 2], [29.2, 15.7, 6], [33.2, 47.3, 2], [49.5, 46.8, 1], [51.0, 46.1, 3], [52.0, 45.8, 2], [89.9, 35.9, 2], [306.6, 435.9, 6], [424.0, 601.9, 2]], "BEB_cross_section_Å²": {"8 eV": 0.133, "10 eV": 0.393, "12 eV": 0.762, "15 eV": 2.67, "20 eV": 7.94, "30 eV": 15.4, "50 eV": 21.5, "70 eV": 22.8, "100 eV": 22.2, "200 eV": 17.6, "500 eV": 10.3, "1000 eV": 6.21}, "its_peak": {"eV": 74, "Å²": 22.9}, "BEB_rate_coefficient_for_Maxwellian_electrons_m³_per_s": {"kT = 2 eV": {"value": 6.4e-16, "with_the_methods'_highest_and_lowest_ionisation_energies": [6.4e-16, 7.3e-16]}, "kT = 3 eV": {"value": 4.5e-15, "with_the_methods'_highest_and_lowest_ionisation_energies": [4.5e-15, 4.7e-15]}, "kT = 5 eV": {"value": 2.9e-14, "with_the_methods'_highest_and_lowest_ionisation_energies": [2.9e-14, 2.9e-14]}, "kT = 10 eV": {"value": 1.5e-13, "with_the_methods'_highest_and_lowest_ionisation_energies": [1.5e-13, 1.5e-13]}}, "on_G₀W₀'s_levels": {"G₀W₀_levels_[binding_eV,kinetic_eV,electrons,make-up]": [[6.9, 41.3, 1, "68% Ta 5d, 23% Cl 3p"], [9.6, 39.3, 2, "52% N 2p"], [11.4, 24.2, 2, "99% Cl 3p"], [11.6, 24.2, 2, "94% Cl 3p"], [11.9, 24.5, 5, "86% Cl 3p"], [12.3, 25.7, 1, "70% Cl 3p"], [12.6, 37.1, 2, "35% C 2p"], [12.7, 24.9, 4, "75% Cl 3p"], [13.0, 29.2, 2, "66% Cl 3p"], [13.3, 28.8, 2, "46% C 2p, 38% H 1s"], [13.5, 34.6, 2, "50% C 2p, 23% H 1s"], [13.6, 24.5, 2, "76% Cl 3p"], [14.2, 30.7, 2, "44% C 2p, 26% H 1s"], [15.4, 26.8, 2, "60% C 2p, 32% H 1s"], [16.1, 32.3, 2, "49% C 2p, 22% N 2p"], [16.6, 32.9, 2, "48% C 2p, 23% N 2p"], [16.7, 25.8, 2, "54% C 2p, 23% H 1s"], [20.2, 38.6, 2, "29% H 1s, 24% C 2p"], [22.2, 39.8, 2, "38% C 2s, 32% H 1s"], [24.4, 15.8, 6, "90% Cl 3s"], [24.8, 37.8, 2, "53% C 2s, 25% H 1s"], [28.3, 47.9, 2, "42% N 2s, 27% C 2s"], [45.7, 46.2, 3, "97% Ta 5p", "DFT's"], [46.4, 46.0, 3, "98% Ta 5p", "DFT's"], [80.4, 36.4, 2, "98% Ta 5s", "DFT's"], [280.7, 435.5, 6, "99% C 1s", "DFT's"], [393.0, 601.4, 2, "100% N 1s", "DFT's"]], "BEB_cross_section_Å²": {"8 eV": 0.155, "10 eV": 0.469, "12 eV": 1.09, "15 eV": 4.31, "20 eV": 10.5, "30 eV": 18.9, "50 eV": 25.3, "70 eV": 26.5, "100 eV": 25.5, "200 eV": 19.8, "500 eV": 11.5, "1000 eV": 6.9}, "its_peak": {"eV": 70, "Å²": 26.5}, "BEB_rate_coefficient_for_Maxwellian_electrons_m³_per_s": {"kT = 2 eV": 9e-16, "kT = 3 eV": 6.2e-15, "kT = 5 eV": 3.8e-14, "kT = 10 eV": 1.9e-13}, "agreement": "Its first level, at 6.86 eV, is 1% below ωB97M-V's vertical ionisation energy without its spin–orbit shift. Its peak is 16% above that on Hartree–Fock's levels, and its rate at kT = 3 eV is 40% above theirs."}, "in_ωB97M-V": {"dipole_moment_D": 4.1, "mean_polarisability_Å³": 19.7}, "atoms_in_ωB97X-D3(BJ)_Å": "Ta 0.000 0.000 0.000; Cl -0.765 -1.127 1.849; Cl -1.734 -0.220 -1.515; Cl 0.788 1.991 0.875; C 2.152 -2.641 0.204; C 2.444 -1.712 -0.963; N 1.509 -0.601 -1.026; C 1.731 0.336 -2.123; H 2.220 -2.107 1.165; H 1.143 -3.074 0.128; H 2.878 -3.468 0.222; H 3.470 -1.307 -0.883; H 2.396 -2.269 -1.917; H 2.721 0.816 -2.045; H 1.631 -0.163 -3.102; H 0.978 1.148 -2.098", "run_times": ["ωB97X-D3(BJ) relaxations of a neutral species, with its vibrations, and its single points in four functionals and with spin–orbit coupling, and its ions at that structure, its Hartree–Fock orbitals and its dipole in small fields, in PySCF (16 atoms): 2,970 s on 8 vCPUs (AMD EPYC).", "ωB97X-D3(BJ) single points of a neutral and its cation, with the neutral's Hartree–Fock orbitals and G0W0 levels, in PySCF (16 atoms): 414 s on 8 vCPUs (AMD EPYC)."]}